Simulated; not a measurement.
{"formula": "La3Mg3PtIn2", "space_group": "P-62m", "property": "optical response and colour of a metal", "method": {"name": "r²SCAN", "program": "dft", "known_error": "In our tests on 21 metals, its reflectance near 633 nm missed the measured one by 4 percentage points in the median, but by 19 to 28 in copper, TiN and AuAl₂, and in an earlier test by 38 in VN."}, "notes": ["The spectrum is that of independent particles, without local fields or spin–orbit coupling. The free electrons' damping isn't calculated, but taken as 0.1 eV. The transitions between bands are smeared by 0.1 eV, and their lifetimes, which would smooth peaks and dips, are left out.", "A reflectance is a flat surface's at normal incidence, and the colour is that of its mirror reflection in daylight. They and ε are means over polarisations. The film is free-standing and has that mean ε, and the sunlight is AM1.5G. The sphere is far smaller than the wavelength, and a value for a range is a mean over photon energy.", "r²SCAN misplaces the f levels of La, so the transitions from or to them are unreliable.", "The lowest plasmon is taken as the first energy at which ε₁ rises through zero with an ε₂ under 2, or under 5 if that zero is sharp. The strongest peak of energy loss can lie far higher. Over 8 eV ε₁ often grazes zero, so the plasmon can be many eV wide, and another zero could have counted. Its energy hasn't been tested against measurement."], "structure": {"cell": {"a": 7.667, "c": 4.789}, "sites": [["La", "3f", 0.3931, 0, 0], ["Mg", "3g", 0.7734, 0, 0.5], ["Pt", "1a", 0, 0, 0], ["In", "2d", "1/3", "2/3", 0.5]], "relaxed_in": "r²SCAN", "starting_structure": "a calculated one from the Open Quantum Materials Database"}, "values": {"unscreened_plasma_energy_of_free_electrons_eV": 2.48, "polarisation_of_plasmon_and_onset": "none, as they are those of the mean ε", "lowest_plasmon_eV": 11.61, "interband_onset_eV": null, "reflectance_percent": {"450 nm": 54, "550 nm": 60, "633 nm": 55, "650 nm": 54}, "permittivity_at_633_nm": {"ε1": -0.87, "ε2": 21}, "interband_ε2": {"0.5 eV": 81, "0.75 eV": 37, "1 eV": 30, "1.25 eV": 23, "1.5 eV": 20, "2 eV": 21, "3 eV": 7.6, "5 eV": 7.0}, "plasmonic_quality_−ε1/ε2_at_633_nm": 0.04, "colour_CIELAB": {"L*": 81, "a*": -4, "b*": 5, "C*": 6}, "sunlight_absorbed_by_an_opaque_piece_percent": 43, "daylight_through_a_10_nm_film_percent": 25, "width_of_hyperbolic_range_eV": 0.0, "absorption_of_a_small_sphere_in_water_um2_per_um3": {"400 to 700 nm": 22, "700 to 1350 nm": 6.2}, "mean_interband_ε2_from_800_to_2500_nm": 33}, "ground_state": {"method": "r²SCAN", "program": "dft", "energy_above_hull_meV_per_atom": 36, "magnetic_order": "none"}, "notes_on_the_results": {"notes": ["The mean ε₁ first rises through zero at 0.31 eV, but with an ε₂ of 93 that is too damped to count as a plasmon. The lowest zero that is sharp, or has little loss, is the plasmon at 11.61 eV.", "Up to 8 eV, the mean ε₂ of the transitions between bands has a local peak of 9.4 at 4.4 eV. It is already over 1 at 0.3 eV, the lowest energy that is looked at, so no onset is given. A clear window, in which it stays under 1 just above the plasmon, is looked for only where the plasmon lies under 5 eV.", "At 633 nm, by axis, ε is −1.6 + 23i across c and 0.64 + 17i along c. Depending on the polarisation, it reflects 57% across c and 50% along c, a contrast of 7 points.", "Between 0.5 and 5 eV, a small sphere of it in water absorbs with its most prominent peak at 3.72 eV, where its cross-section for each volume is 54 μm² per μm³ and ε is −2.1 + 5.5i for the polarisation that absorbs most. By 5 eV that cross-section has risen further, to 72. The sphere's plasmon needs ε₁ near −3.5 and a small ε₂.", "From 3.14 eV to 4.00 eV, ε₁ is negative for one polarisation and positive for another, and that is the widest of several such stretches. But to count as hyperbolic it has to be larger in size than ε₂ in both, and no such range is 0.05 eV wide. Within that stretch it comes nearest at 3.48 eV, where ε is −3.2 + 7.1i across c and 4.2 + 6.5i along c."]}, "run_times": {"this_property": ["r²SCAN single point with independent-particle optics (9 atoms, 324 k-points, 163 bands, k·p interpolation between the k-points): 96 s on 4 vCPUs (AMD EPYC)."]}}